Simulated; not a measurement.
{"formula": "Tb6FeBi2", "space_group": "P-62m", "property": "surface energy and work function", "of": {"face": "(1 0 -1 0)", "termination": "Tb, with Bi at 0.49 Å and Tb at 1.22 Å beneath it as cut"}, "method": {"name": "r²SCAN+rVV10 on a slab", "program": "our DFT code", "known_error": "In our r²SCAN tests on four faces of Fe and Ni, work functions were 0.25 to 1.0 eV too low, and Fe's mean surface energy matched measurement; other magnets' are untested."}, "notes": ["The slab was started in the crystal's magnetic order, and no other was tried at the face.", "The surface stress is rough: in our test on one face of a metal, it went from 0.8 to 1.9 N/m with the mesh and the thickness.", "The moments are sizes, for each element's outermost atoms, however deep those lie. Each is within a sphere whose radius is about 0.4 of its atom's shortest bond, so a change in that bond at the face changes the value by that alone.", "The cut breaks 17.3 Tb–Bi (3.28 to 3.29 Å) and 11.5 Tb–Tb (3.70 Å) bonds per nm², for the two new faces together.", "The slab is bare and stoichiometric. A learned potential (PET-OMat) chose its cut and starting positions, from which r²SCAN+rVV10 relaxed it. A reconstruction may have been missed, and no other thickness was tried.", "The values leave out spin–orbit coupling.", "The remaining notes are on the crystal's structure and ground state.", "Tb is calculated as trivalent, with its 4f electrons held in the core, so their moment and levels are left out. Its PAW file is pslibrary's, regenerated with an added f projector that was set by agreement with VASP.", "r²SCAN puts the magnetic metals Cr, Fe and Co too low in energy beside many of their compounds, so one that has been made can seem unstable, most of all where that element is among its competing phases.", "r²SCAN+rVV10 can give a metal moments that are too large, or that the real one lacks, and can choose the wrong order."], "caution": "The crystal's structure or ground state is in some doubt; see the notes after the results.", "values": {"surface_energy_J_per_m2": 1.04, "work_function_eV": 3.2, "tensile_surface_stress_averaged_over_directions_N_per_m": -0.1, "outer_atoms_move_out_from_slab_middle_A": {"Tb": -0.24}, "moment_within_spheres_of_topmost_atoms_μB": {"Fe": 2.58}, "their_moment_within_spheres_in_the_crystal_μB": {"Fe": 2.68}}, "structure": {"cell": {"a": 8.334, "c": 4.172}, "sites": [["Tb", "3f", 0.4, 0, 0], ["Tb", "3g", 0.7654, 0, 0.5], ["Fe", "1a", 0, 0, 0], ["Bi", "2d", "1/3", "2/3", 0.5]], "relaxed_in": "r²SCAN+rVV10", "starting_structure": "a calculated one from the Materials Project", "slab": {"atoms": 36, "thickness_A": 28.9, "surface_cell": {"a": 4.17, "b": 8.32, "gamma": 90.0}}}, "ground_state": {"method": "r²SCAN+rVV10", "program": "our DFT code", "energy_above_hull_meV_per_atom": 19, "magnetic_order_without_4f_moments": "antiferromagnetic", "kind_of_order_is_decided_in_this_method": false}, "notes_on_the_results": {"notes": ["Another cut of this face gives 1.03 J/m².", "The remaining notes are on the crystal's structure and ground state.", "The magnetic order is undecided, since the lowest states are too close to rank with confidence.", "In its magnetic order, a distortion shifts atoms by up to 0.07 Å, which is averaged out in the structure that is given.", "Its lanthanide's own metal may have a lower magnetic order or stacking than we have counted, which could raise the energy above the hull slightly."]}, "run_times": {"this_property": ["The learned potential PET-OMat, first guess at the structure, which DFT may not use (36 atoms): 15 s on 4 vCPUs (AMD EPYC).", "The learned potential PET-OMat, screening and relaxations of candidate slabs, 5 runs: from 8 s (at most 96 atoms) to 2.2 min (at most 112 atoms, 2 faces) on 16 vCPUs, summing to 5.8 min.", "Our DFT code, r²SCAN+rVV10 relaxation in a fixed cell, 2 runs (36 atoms, 45 k-points, spin-polarised, cell with vacuum): 6.6 min (6 steps) and 10 min (5 steps) on 16 vCPUs (AMD EPYC).", "Our DFT code, r²SCAN+rVV10 relaxation in a fixed cell, 2 runs (spin-polarised, cell with vacuum, 7 steps): 26 min (72 atoms, 18 k-points) and 34 min (108 atoms, 10 k-points) on 32 vCPUs (AMD EPYC).", "Our DFT code, r²SCAN+rVV10 single point, 4 runs (36 atoms, spin-polarised): from 12 min to 29 min (both of those: 91 k-points, cell with vacuum) on 16 vCPUs (AMD EPYC), summing to 86 min.", "Our DFT code, r²SCAN+rVV10 single point (108 atoms, 14 k-points, spin-polarised, cell with vacuum): 22 min on 32 vCPUs (AMD EPYC).", "Our DFT code, r²SCAN+rVV10 single point, with its SCF unconverged, 2 runs (72 atoms, 26 k-points, spin-polarised, cell with vacuum): 2.0 to 4.1 h each on 32 vCPUs (AMD EPYC).", "Our DFT code, r²SCAN+rVV10 single point, out of memory (72 atoms, 26 k-points, spin-polarised, cell with vacuum): 8 s on 32 vCPUs (AMD EPYC).", "Together these used 268 vCPU-hours.", "These runs were for 4 cuts of its faces together."]}}